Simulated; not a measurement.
{"formula": "K3Na3CuBr8", "space_group": "C2/m", "property": "magnetic ground state among collinear orders", "method": {"name": "r²SCAN+U+rVV10 (U = 3 eV on Cu)", "program": "dft", "known_error": "It can choose the wrong order, or give one to a crystal that really has none, and on three antiferromagnets of divalent Cu in our tests, r²SCAN with a U made the strongest coupling 1.3 to 1.9 times the measured one. Its competing phases and elements may have used any of our builds. Put on one zero, their energies agreed within 0.13 meV per atom in nine of ten, but about one magnetic run in fifty ended in another state."}, "notes": ["The moments are spins alone, and a site's is that within a sphere whose radius is about 0.4 of its atom's shortest bond.", "A label such as Br3 counts that element's sites, in the structure's order.", "In our tests on five chlorides and bromides, the gap in r²SCAN with a U was up to 1.5 eV too narrow.", "With a U, an order of the d orbitals can distort a crystal far more than it really does."], "caution": "Some of these results are doubtful; see the notes after them.", "values": {"magnetic_order": "antiferromagnetic", "kind_of_order_is_decided_in_this_method": false, "net_moment_μB_per_formula_unit": 0.0, "site_moments_μB": {"Cu": [0.51, -0.51], "Br3": [0.08, -0.08]}, "list_of_orders": [{"order": "the ground state's order (spins opposed in all of the Cu–Cu pairs at 8.38 Å, half at 8.52 Å and half at 8.84 Å)", "energy_meV_per_magnetic_atom": -0.5}, {"order": "parallel spins", "energy_meV_per_magnetic_atom": 0}, {"order": "spins opposed in none of the Cu–Cu pairs at 8.38 Å, none at 8.52 Å and all at 8.84 Å", "energy_meV_per_magnetic_atom": 0.1}, {"order": "spins opposed in none of the Cu–Cu pairs at 8.38 Å, all at 8.52 Å and none at 8.84 Å", "energy_meV_per_magnetic_atom": 0.2}]}, "structure": {"cell": {"a": 14.827, "b": 8.382, "c": 8.899, "beta": 123.93}, "sites": [["K", "2a", 0, 0, 0], ["K", "4e", 0.25, 0.25, 0], ["Na", "2d", 0, 0.5, 0.5], ["Na", "4f", 0.25, 0.25, 0.5], ["Cu", "2c", 0, 0, 0.5], ["Br", "4i", 0.2604, 0, 0.2788], ["Br", "4i", 0.2603, 0, 0.7385], ["Br", "8j", 0.0076, 0.2105, 0.312]], "relaxed_in": "r²SCAN+U+rVV10 (U = 3 eV on Cu)", "starting_structure": "a calculated one from the Alexandria database"}, "ground_state": {"method": "r²SCAN+U+rVV10", "program": "dft", "energy_above_hull_meV_per_atom": 45}, "notes_on_the_results": {"notes": ["By their coarse meshes of k-points, the list's energies can be several meV off.", "The crystal's relaxation began in space group R-3m with 15 atoms in the primitive cell, and didn't keep that symmetry.", "The magnetic order is undecided, since the lowest states are too close to rank with confidence. One of them has a net moment of 1.0 μB per formula unit, and the values are for another. Spins are opposed in all of the Cu–Cu pairs at 8.38 Å and in half at 8.52 Å. The spins form alternating (−1 1 1) layers, 6.1 Å apart. With its spins parallel, the net moment is 1.00 μB per formula unit, which counts the spin outside the spheres too. The spins lie 8.4 Å or more apart and hardly couple, so they would be paramagnetic at all but the lowest temperatures.", "This is the lowest state found from six collinear starts. The list's distances and energies, per Cu, are from rougher runs with fewer k-points, on the structure relaxed from parallel spins. With the full k-points, and relaxed only where that promised a gain, this state lies 0.5 meV per Cu below parallel spins. Relaxing this order promised next to no gain, so its structure is the one to which the parallel start relaxed. The gap depends on the order: in r²SCAN+U+rVV10 and on the same k-points, another state, with a net moment of 1.0 μB per formula unit, has a gap that is 0.05 eV narrower. The list leaves out further states, from +0.3 up.", "The electrons with a U may settle in several states, and this is the lowest that a search found in this cell. The orbitals with a U have less symmetry than the starting structure, and the atoms were free to follow. A run that starts from free atoms' orbitals, with high parallel spins, ends instead in a metal. That lies 8 meV per atom above the lowest state that a search of the orbitals finds, with both on a starting guess that a learned potential had relaxed and DFT hadn't."]}}